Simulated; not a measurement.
{"material": "amorphous Sn₀.₆Si₀.₄O₂ on GaN", "family": "amorphous insulators on GaN and silicon carbide", "design": {"channel": "GaN", "host": "Sn", "guest": "Si", "share": 0.4, "nitrogen": 0}, "what": "one cell of amorphous Sn₀.₆Si₀.₄O₂", "formula": "Sn22O74Si15", "method": "Quenched from the melt with the learned potential PET-MAD, which also gave the vibrations, and relaxed with its cell in r²SCAN (our DFT code). The gap with vibrations is from one snapshot, so its difference from the gap at rest is noisy. A gap is at Γ. It passes over one filled level for every 20 anions, and up to as many empty ones that are spread over fewer than ten atoms. The optical permittivity is from r²SCAN in VASP.", "check_against_measurements": {"summary": "Barriers for holes were compared with 18 photoemission values from three groups, mostly of simple oxides on GaN. A change of insulator within one group's values was 0.63 eV off, against 1.03 eV for predicting no change, but among the metal oxides alone it was hardly better than predicting no change. Barriers for electrons failed the same check (1.6 eV off, no better than no change), and oxynitrides, the interface's own dipole and the other properties are unchecked.", "properties": {"barrier for holes": {"bar": "missed, with an error in a change of 0.63 eV, where 0.5 was allowed and predicting no change gives 1.03", "least_change_taken_as_resolved": "0.65 eV"}}, "failed": {"barrier for electrons": "an error in a change of 1.63 eV, against a bar of 0.50 and 1.60 for predicting no change"}}, "known_limit": "Against 12 measured cases on GaN and SiC, ten of this method's conduction edges were within about 0.8 eV, as often high as low. MgO's was about 3 eV too low, and that of an oxide of Al and Ti 1.5 eV too high. So a change in the barrier for electrons between insulators was no better than predicting none.", "caveats": ["By our own rule, a cell is partly crystallised if its cations' strongest Bragg peak is over half a perfect crystal's. Glassy ones have 0.15 to 0.4 of it, and some lie between.", "The hybrid's gaps of these glasses can miss those of real films by about 2 eV either way. Silica's is 9.9 eV against a measured 8.9 (Afanas'ev and Stesmans, 2000), and MgO's barriers on GaN are 2.3 eV for holes and 0.1 for electrons, against a measured 1.2 and 2.8 (Supardan and colleagues, 2019)."], "quench_ps": 14.7, "partly_crystallised": false, "density_g_cm3": 4.45, "optical_permittivity_zz": 3.076, "gap_ev": {"r2scan": 2.346, "hse06": 3.412, "dielectric_dependent_pbe0": 4.9, "dielectric_dependent_pbe0_with_vibrations": 4.72}, "cations": {"Si": {"anions_around": 4.0, "median_bond_angstrom": 1.625}, "Sn": {"anions_around": 5.5, "median_bond_angstrom": 2.063}}, "largest_force_left_ev_angstrom": 0.05, "structure_from_learned_potential": {"lattice_angstrom": [[11.666, 0.0, 0.0], [0.0, 11.666, 0.0], [0.0, 0.0, 11.666]], "sites_fractional": [["O", 0.186, 0.1539, 0.019], ["O", 0.6689, 0.2167, 0.314], ["O", 0.0352, 0.0568, 0.1491], ["O", 0.525, 0.6447, 0.2971], ["Sn", 0.8756, 0.9182, 0.5989], ["Sn", 0.1378, 0.2069, 0.1785], ["Si", 0.8507, 0.553, 0.2764], ["Sn", 0.3971, 0.4399, 0.7841], ["O", 0.112, 0.7782, 0.1791], ["O", 0.1382, 0.6857, 0.5654], ["O", 0.0548, 0.017, 0.3585], ["Sn", 0.4669, 0.5486, 0.4706], ["O", 0.2478, 0.0826, 0.2518], ["O", 0.5327, 0.7052, 0.7883], ["O", 0.2489, 0.8844, 0.3629], ["Sn", 0.2229, 0.4481, 0.2924], ["Si", 0.4538, 0.8179, 0.7691], ["O", 0.8413, 0.4372, 0.2011], ["O", 0.875, 0.7504, 0.5805], ["Si", 0.774, 0.0864, 0.0002], ["O", 0.6956, 0.0998, 0.8859], ["Si", 0.0005, 0.4553, 0.7178], ["O", 0.1243, 0.4045, 0.9553], ["Sn", 0.6636, 0.8522, 0.1543], ["O", 0.279, 0.3092, 0.7409], ["O", 0.4406, 0.1539, 0.3748], ["Sn", 0.2137, 0.656, 0.1107], ["O", 0.4417, 0.8824, 0.8931], ["O", 0.5364, 0.5558, 0.9659], ["O", 0.0799, 0.2689, 0.5674], ["O", 0.1219, 0.2998, 0.3234], ["O", 0.776, 0.9512, 0.7294], ["O", 0.9972, 0.3284, 0.7694], ["Si", 0.8555, 0.6037, 0.8872], ["O", 0.1076, 0.5146, 0.1759], ["O", 0.5591, 0.4782, 0.765], ["O", 0.5851, 0.0002, 0.2362], ["O", 0.2596, 0.3343, 0.1585], ["O", 0.9334, 0.5538, 0.7828], ["Sn", 0.0589, 0.0402, 0.9683], ["Sn", 0.5286, 0.3246, 0.3188], ["Sn", 0.8232, 0.2578, 0.2228], ["O", 0.8419, 0.0797, 0.2608], ["O", 0.3288, 0.2818, 0.5057], ["O", 0.8295, 0.1723, 0.7052], ["O", 0.1356, 0.4926, 0.6973], ["O", 0.5178, 0.9063, 0.6843], ["O", 0.7483, 0.963, 0.0616], ["Sn", 0.9776, 0.6368, 0.5171], ["O", 0.2516, 0.6248, 0.2857], ["Sn", 0.0006, 0.4455, 0.0628], ["Sn", 0.1958, 0.2728, 0.8873], ["O", 0.3641, 0.4847, 0.6145], ["O", 0.3717, 0.3318, 0.9279], ["O", 0.0749, 0.8781, 0.9604], ["O", 0.3306, 0.7899, 0.7142], ["O", 0.3595, 0.6765, 0.4965], ["Sn", 0.225, 0.6598, 0.7197], ["Si", 0.6387, 0.6907, 0.3697], ["O", 0.7552, 0.2001, 0.0789], ["Sn", 0.9961, 0.17, 0.6907], ["Sn", 0.2246, 0.3795, 0.5895], ["Si", 0.3562, 0.1501, 0.4911], ["O", 0.4168, 0.0929, 0.5997], ["O", 0.9071, 0.7299, 0.9144], ["O", 0.8683, 0.5102, 0.9886], ["Sn", 0.2233, 0.7277, 0.4172], ["O", 0.915, 0.654, 0.2054], ["O", 0.577, 0.4175, 0.4501], ["O", 0.3844, 0.4353, 0.3443], ["Sn", 0.4301, 0.0771, 0.2147], ["Si", 0.734, 0.083, 0.7528], ["O", 0.2389, 0.0785, 0.4732], ["O", 0.3095, 0.5718, 0.837], ["Si", 0.5903, 0.5918, 0.8425], ["O", 0.5814, 0.9939, 0.4857], ["O", 0.7259, 0.6128, 0.8459], ["O", 0.093, 0.7413, 0.783], ["Sn", 0.0022, 0.3635, 0.4405], ["Si", 0.4027, 0.8633, 0.0242], ["O", 0.9487, 0.4721, 0.5849], ["Si", 0.9586, 0.0045, 0.2572], ["Si", 0.9974, 0.7573, 0.2471], ["Si", 0.0461, 0.751, 0.9118], ["O", 0.5507, 0.4354, 0.1699], ["O", 0.0967, 0.6431, 0.9864], ["O", 0.9424, 0.5241, 0.3818], ["O", 0.0123, 0.0103, 0.634], ["Si", 0.1938, 0.0097, 0.364], ["O", 0.3856, 0.9901, 0.0801], ["O", 0.468, 0.2369, 0.17], ["Sn", 0.6922, 0.0453, 0.371], ["O", 0.9854, 0.283, 0.1282], ["O", 0.9025, 0.0855, 0.9442], ["O", 0.8789, 0.272, 0.3839], ["O", 0.1093, 0.1335, 0.8208], ["Si", 0.5359, 0.022, 0.6128], ["O", 0.7419, 0.5994, 0.3428], ["O", 0.2958, 0.7794, 0.0304], ["O", 0.8253, 0.9905, 0.4575], ["O", 0.9196, 0.8733, 0.2402], ["Sn", 0.4092, 0.3834, 0.0844], ["O", 0.6921, 0.6884, 0.117], ["O", 0.5964, 0.6649, 0.4983], ["Sn", 0.5369, 0.6133, 0.127], ["O", 0.6786, 0.8184, 0.3263], ["O", 0.151, 0.4677, 0.4554], ["O", 0.039, 0.7362, 0.3818], ["O", 0.5032, 0.7991, 0.1009], ["O", 0.6201, 0.1089, 0.6789], ["O", 0.3603, 0.551, 0.107]]}, "structure_after_r2scan": {"lattice_angstrom": [[11.729, -0.144, 0.143], [-0.144, 11.218, 0.25], [0.143, 0.25, 11.968]], "sites_fractional": [["O", 0.1742, 0.1619, 0.0201], ["O", 0.6694, 0.2114, 0.3122], ["O", 0.026, 0.0581, 0.1523], ["O", 0.5297, 0.6519, 0.297], ["Sn", 0.8637, 0.9149, 0.6029], ["Sn", 0.1318, 0.2145, 0.1762], ["Si", 0.8369, 0.5443, 0.2925], ["Sn", 0.404, 0.4306, 0.776], ["O", 0.1083, 0.7779, 0.1806], ["O", 0.1222, 0.7009, 0.5674], ["O", 0.0515, 0.0059, 0.3562], ["Sn", 0.4672, 0.5406, 0.4688], ["O", 0.2424, 0.082, 0.2477], ["O", 0.541, 0.7129, 0.7936], ["O", 0.2464, 0.8721, 0.351], ["Sn", 0.231, 0.4412, 0.2977], ["Si", 0.46, 0.8266, 0.7712], ["O", 0.7904, 0.4326, 0.2293], ["O", 0.8653, 0.7406, 0.5874], ["Si", 0.7753, 0.1032, 0.9909], ["O", 0.7021, 0.123, 0.8773], ["Si", 0.0105, 0.4513, 0.7208], ["O", 0.1373, 0.4109, 0.9592], ["Sn", 0.6548, 0.8682, 0.1514], ["O", 0.2782, 0.3006, 0.7395], ["O", 0.4342, 0.1542, 0.3665], ["Sn", 0.2187, 0.6624, 0.1215], ["O", 0.4428, 0.891, 0.8902], ["O", 0.5386, 0.5582, 0.9717], ["O", 0.0786, 0.26, 0.5741], ["O", 0.1227, 0.2922, 0.3251], ["O", 0.7675, 0.9616, 0.7292], ["O", 0.0236, 0.32, 0.7803], ["Si", 0.8585, 0.5953, 0.8891], ["O", 0.1198, 0.5136, 0.1832], ["O", 0.5648, 0.4765, 0.775], ["O", 0.5744, 0.005, 0.232], ["O", 0.2676, 0.3336, 0.1637], ["O", 0.9389, 0.5413, 0.7906], ["Sn", 0.0532, 0.0394, 0.9774], ["Sn", 0.535, 0.3259, 0.3089], ["Sn", 0.8211, 0.2576, 0.2228], ["O", 0.8331, 0.0665, 0.2573], ["O", 0.3014, 0.2746, 0.4845], ["O", 0.8388, 0.1871, 0.6978], ["O", 0.1434, 0.4951, 0.6887], ["O", 0.5276, 0.9234, 0.6905], ["O", 0.7439, 0.9712, 0.0473], ["Sn", 0.9662, 0.6294, 0.5199], ["O", 0.2621, 0.627, 0.2902], ["Sn", 0.0188, 0.4698, 0.0581], ["Sn", 0.1849, 0.2756, 0.8799], ["O", 0.3894, 0.4483, 0.6064], ["O", 0.3689, 0.3346, 0.9261], ["O", 0.0772, 0.8752, 0.9626], ["O", 0.3416, 0.8026, 0.7101], ["O", 0.3336, 0.647, 0.5168], ["Sn", 0.2335, 0.6682, 0.7017], ["Si", 0.6357, 0.7028, 0.3716], ["O", 0.7614, 0.2102, 0.0757], ["Sn", 0.0017, 0.156, 0.7018], ["Sn", 0.2273, 0.3749, 0.5887], ["Si", 0.3506, 0.1451, 0.4815], ["O", 0.4183, 0.108, 0.5923], ["O", 0.9155, 0.7254, 0.9081], ["O", 0.8707, 0.5035, 0.9964], ["Sn", 0.2144, 0.7144, 0.4211], ["O", 0.9188, 0.6305, 0.2082], ["O", 0.5843, 0.4172, 0.4365], ["O", 0.3909, 0.436, 0.3451], ["Sn", 0.4215, 0.0798, 0.2103], ["Si", 0.7337, 0.1006, 0.7465], ["O", 0.2423, 0.0545, 0.4687], ["O", 0.3192, 0.5708, 0.8102], ["Si", 0.5937, 0.5926, 0.8482], ["O", 0.5799, 0.0046, 0.4894], ["O", 0.7306, 0.6084, 0.8504], ["O", 0.1112, 0.7355, 0.7918], ["Sn", 0.0033, 0.347, 0.443], ["Si", 0.402, 0.8741, 0.0188], ["O", 0.9524, 0.4613, 0.5958], ["Si", 0.9528, 0.9961, 0.2615], ["Si", 0.9945, 0.7435, 0.2479], ["Si", 0.0536, 0.7467, 0.9119], ["O", 0.5494, 0.4421, 0.1665], ["O", 0.0963, 0.6391, 0.9998], ["O", 0.9237, 0.5064, 0.3961], ["O", 0.0065, 0.9958, 0.6414], ["Si", 0.1904, 0.0004, 0.3584], ["O", 0.3876, 0.0039, 0.0711], ["O", 0.474, 0.2406, 0.161], ["Sn", 0.6894, 0.0308, 0.3676], ["O", 0.9838, 0.3042, 0.1376], ["O", 0.906, 0.0987, 0.9381], ["O", 0.8907, 0.2483, 0.3764], ["O", 0.1146, 0.1171, 0.8247], ["Si", 0.5387, 0.0413, 0.6114], ["O", 0.7508, 0.6265, 0.3577], ["O", 0.2913, 0.7899, 0.0283], ["O", 0.8218, 0.9827, 0.4589], ["O", 0.9143, 0.8595, 0.2444], ["Sn", 0.4119, 0.3893, 0.0746], ["O", 0.6924, 0.7021, 0.1244], ["O", 0.5816, 0.6749, 0.4954], ["Sn", 0.5383, 0.6206, 0.1285], ["O", 0.6747, 0.8394, 0.3257], ["O", 0.1493, 0.4661, 0.4545], ["O", 0.0347, 0.7178, 0.3788], ["O", 0.4996, 0.8063, 0.0948], ["O", 0.6237, 0.1334, 0.6718], ["O", 0.3636, 0.5599, 0.1084]]}, "run_times": ["r²SCAN and HSE06 on the channel's crystal in our DFT code (4 atoms): 11 s on 16 vCPUs (Intel Xeon).", "melt, quench and vibrations of the glass with PET-MAD, 6 runs (111 atoms): 2,092 to 2,720 s each on 4 vCPUs (AMD EPYC).", "r²SCAN relaxation of the glass in our DFT code, 6 runs (111 atoms): 182 to 500 s each on 16 vCPUs (AMD EPYC, Intel Xeon).", "levels of the glass in our DFT code, once with HSE06 and twice with dielectric-dependent PBE0, 6 runs (111 atoms): 338 to 710 s each on 16 vCPUs (AMD EPYC, Intel Xeon).", "melt and quench of the insulator on the channel with PET-MAD, 10 runs (297 atoms): 666 to 2,923 s each on 16 vCPUs (AMD EPYC, Intel Xeon).", "r²SCAN relaxation of the stack in our DFT code, 10 runs (387 atoms): 395 to 970 s each on 16 vCPUs (AMD EPYC, Intel Xeon)."]}